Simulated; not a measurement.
{"conductor": "Ag (fcc)", "boundary": "Σ13 (431)[-111] symmetric tilt boundary", "disorientation_deg": 27.8, "series": ["The resistance of grain boundaries in Ag (fcc): symmetric tilt about [-111]", "The resistance of the Σ13 (431)[-111] symmetric tilt boundary in cubic conductors"], "method": "Landauer transmission at zero bias between two semi-infinite perfect crystals, from plane-wave PAW DFT in our DFT code, in r²SCAN, PBEsol and LAK (the meta-GGA of Lebeda, Aschebrock and Kümmel), all on one structure. The junction's potential comes from a slab of 120 atoms, with about 15 Å or more of each crystal, k-points that span 38 Å or more, a Gaussian smearing of 0.1 eV and no search for lower electronic states. Each crystal's potential comes from a bulk run of its own. The plane waves fade out smoothly around 420 eV in r²SCAN, 330 eV in PBEsol and 570 eV in LAK. The conductance per area, G, is averaged over the electrons' energies at 300 K, with the atoms at rest, and is summed over 2,018 inequivalent k-points in r²SCAN, which the program refined. With G₁ and G₂ the perfect crystals' ballistic conductances, the specific resistance is 1/G − (1/G₁ + 1/G₂)/2, a formula that takes the arriving electrons' directions to be randomised. 1 fΩ m² is 10⁻¹⁵ Ω m². In r²SCAN, PBEsol and LAK we left out the program's second self-consistent run, at 300 K and on refined k-points.", "structure_found_by": "The clean boundary is flat, ordered and at 0 K. 805 trials on interatomic potentials, ranked by the learned potential PET-MAD, proposed its forms. r²SCAN relaxed the best in a periodic bicrystal, whose boundaries are about 13 Å apart, and this is the lowest that ended soundly, or the simplest that ties with it. It was then set between two perfect crystals at r²SCAN's lattice, which were held at the offset of that bicrystal's grains, and r²SCAN relaxed the 19 Å between them again, in a slab with about 7 Å or more of each.", "tests": "On 15 ordered grain boundaries in 11 conductors, 25 Å of each crystal in the slab changed the resistance by at most 0.5%. Relaxing a region about 10 Å thicker around each of those boundaries changed its resistance by at most 2%. As a second code, SIESTA with TBtrans repeated 200 of our smaller ordered boundaries in PBEsol, on the same structures and by the same formula. Of those, 95 had a guest, and 183 were drawn at random. It gave no result on 2 more. Our DFT code's whole resistance differed from SIESTA's by a median 1.3%, and by at most 20%.", "lab_check": "This method missed its lab check. As a share of what measured polycrystals show for each boundary crossed, which is itself uncertain by up to twofold, the median resistance of clean coincidence boundaries was about 90% in Al, 20% in Cu and 20% in Ni. Against less certain measurements it was about 50% in Au and 80% in Mo. Aluminium's coherent twin resisted 9 times as much as in its one measurement, in each of two programs. Earlier studies by this method missed too, as real boundaries in bulk metals resisted more than the calculated ones.", "results": {"r²SCAN": {"specific_resistance_fOhm_m2": 0.135, "conductance_per_fOhm_m2": 0.7982, "perfect_crystal's_ballistic_conductance_per_fOhm_m2": 0.895, "percent_of_channels_reflected": 10.8, "program's_estimate_of_the_k_sum's_error_in_the_conductance_percent": 0.3}, "PBEsol": {"specific_resistance_fOhm_m2": 0.145, "conductance_per_fOhm_m2": 0.7889, "perfect_crystal's_ballistic_conductance_per_fOhm_m2": 0.891, "percent_of_channels_reflected": 11.4, "program's_estimate_of_the_k_sum's_error_in_the_conductance_percent": 0.3}, "LAK": {"specific_resistance_fOhm_m2": 0.13, "conductance_per_fOhm_m2": 0.8016, "perfect_crystal's_ballistic_conductance_per_fOhm_m2": 0.895, "percent_of_channels_reflected": 10.4, "program's_estimate_of_the_k_sum's_error_in_the_conductance_percent": 0.2}}, "range_across_methods_as_percent_of_their_mean": 10.9, "resistivity_that_one_such_boundary_across_a_line_every_10_nm_would_add_uOhm_cm": {"r²SCAN": 1.35, "PBEsol": 1.45, "LAK": 1.3}, "copper_calculated_likewise": {"boundary": "Σ13 (431)[-111] symmetric tilt boundary", "specific_resistance_fOhm_m2": {"r²SCAN": 0.142, "PBEsol": 0.141, "LAK": 0.147}, "this_boundary's_over_that": {"r²SCAN": 0.95, "PBEsol": 1.0, "LAK": 0.88}}, "the_boundary": {"about": "In r²SCAN, for the clean boundary in the periodic bicrystal. A bond joins atoms within 3.5 Å. An atom is disturbed if its neighbours lie, as a root mean square, over a tenth of the shortest bond from their places in either grain.", "lattice_constants_A": [4.105, 4.105, 4.105], "energy_J_m2": 0.538, "excess_volume_A3_per_A2": 0.35, "repeat's_area_A2": 43.0, "the_boundary's_plane_is": "a mirror", "disturbed_atoms_per_nm2": 27.9, "net_bonds_missing_per_nm2": 18.6, "shortest_distances_A": {"bicrystal": {"Ag–Ag": 2.64}, "bulk": {"Ag–Ag": 2.9}}}, "its_electrons": {"method": "r²SCAN", "percent_reflected_at_0.15_eV_below_the_Fermi_level_at_it_and_0.15_eV_above": [9.7, 11, 12], "least_and_most_Bader_charge_e": {"between_the_crystals": {"Ag": [-0.04, 0.03]}, "in_the_lower_crystal": {"Ag": 0.0}}}, "structure": {"repeat_in_the_plane_A": [[7.1102, 0.0, 0.0], [2.3701, 6.0425, 0.0]], "lower_crystal": {"fills_the_heights_below_A": 3.797, "vectors_A": [[2.3701, 6.0425, 0.0], [-7.1102, 0.0, 0.0], [-2.3701, 1.6268, 0.4025]], "atoms_A": [["Ag", 5.925, 2.208, 6.414]]}, "atoms_between_A": [["Ag", 3.559, 4.53, 4.002], ["Ag", 5.922, 0.118, 4.397], ["Ag", 3.551, 1.741, 4.812], ["Ag", 8.3, 3.372, 5.191], ["Ag", 5.925, 4.997, 5.62], ["Ag", 1.178, 0.574, 6.015], ["Ag", 5.918, 2.215, 6.405], ["Ag", 3.567, 3.834, 6.834], ["Ag", 8.286, 5.463, 7.211], ["Ag", 3.533, 1.04, 7.644], ["Ag", 1.197, 2.69, 7.97], ["Ag", 5.93, 4.3, 8.474], ["Ag", 3.536, 5.894, 8.851], ["Ag", 5.901, 1.521, 9.182], ["Ag", 3.6, 3.122, 9.704], ["Ag", 8.288, 4.76, 10.052], ["Ag", 3.496, 0.359, 10.478], ["Ag", 1.18, 2.036, 10.666], ["Ag", 5.987, 3.6, 11.395], ["Ag", 3.529, 5.092, 11.723], ["Ag", 5.92, 0.826, 11.885], ["Ag", 3.909, 2.624, 13.23], ["Ag", 8.332, 4.182, 13.23], ["Ag", 5.958, 5.771, 13.23], ["Ag", 1.318, 1.405, 13.23], ["Ag", 5.92, 0.826, 14.575], ["Ag", 3.529, 5.092, 14.738], ["Ag", 5.987, 3.6, 15.066], ["Ag", 1.18, 2.036, 15.795], ["Ag", 3.496, 0.359, 15.982], ["Ag", 8.288, 4.76, 16.409], ["Ag", 3.6, 3.122, 16.757], ["Ag", 5.901, 1.521, 17.279], ["Ag", 3.536, 5.894, 17.61], ["Ag", 5.93, 4.3, 17.987], ["Ag", 1.197, 2.69, 18.49], ["Ag", 3.533, 1.04, 18.816], ["Ag", 8.286, 5.463, 19.25], ["Ag", 3.567, 3.834, 19.627], ["Ag", 5.918, 2.215, 20.056], ["Ag", 1.178, 0.574, 20.446], ["Ag", 5.925, 4.997, 20.841], ["Ag", 8.3, 3.372, 21.27], ["Ag", 3.551, 1.741, 21.648], ["Ag", 5.922, 0.118, 22.064], ["Ag", 3.559, 4.53, 22.459]], "upper_crystal": {"fills_the_heights_above_A": 22.663, "vectors_A": [[-2.3701, -6.0425, 0.0], [7.1102, 0.0, 0.0], [2.3701, -1.6268, 0.4025]], "atoms_A": [["Ag", 3.555, 3.835, 19.644]]}}, "run_times": ["r²SCAN relaxation between two leads, in our DFT code (80 atoms): 14 s on one H100.", "r²SCAN transmission in our DFT code (120 atoms): 177 s on one H100.", "PBEsol transmission in our DFT code (120 atoms): 220 s on one H100.", "LAK transmission in our DFT code (120 atoms): 241 s on one H100."]}